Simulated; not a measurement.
{"material": "amorphous Hf₈₈Ta₁₂ oxide", "family": "amorphous high-κ oxides", "design": {"base": "Hf", "second": "Ta", "second_percent": 12, "third": null, "third_percent": 0, "fourth": null, "fourth_percent": 0, "nitrogen": 0}, "nominal_atomic_percent": {"Hf": 28.76, "O": 67.32, "Ta": 3.92}, "method": "One cell of this glass, which learned potentials quenched from the melt and DFT then relaxed. One cell's values scatter about the glass's. Springs kept the hot anions from pairing. So fast a quench leaves more disorder than a real glass has, and the composition may really crystallise or unmix. VASP then calculated the cells in r²SCAN+rVV10 at one k-point, without spin. A cell counts as relaxed if no force is over 0.15 eV/Å. A learned potential proposes how the ions follow a strain or a field, and directions in which it slides are pinned. That can leave one cell's modulus a fifth too high. The moduli are Voigt's averages, an upper bound. Neighbours are counted within 1.32 times the cation's usual distance to its three nearest anions, and their means are over the cations. The mean bond length averages each kind of bond's median. The formation energy is from the elements' crystals and molecules, whose runs had their own cutoff and k-meshes, with no correction. The electrons' responses are plain r²SCAN's. The spectrum is of independent electrons on a finer mesh, with the empty bands raised by HSE06's shift. Tauc's line is fitted where α is 30,000 to 200,000 per cm, and no gap is given where it ends well below the cells' lowest transitions. The index is at 633 nm, from ε∞ in a finite field, with that spectrum's dispersion.", "check_against_measurements": {"summary": "Against measurements on dense films and bulk glasses of oxides and oxynitrides, this method's mean error, and its root-mean-square error in a change, were: density 1% low and 5% (45 cases); Young's modulus 18% low and 21% (29 cases); index 1% high and 3% (34 cases); dielectric constant κ 3% low and 37% (76 cases); Tauc gap 13% low and 23% (31 cases, and 1 with no value). Over amorphous materials of all sorts, they were 1% high and 2% for 50 bond lengths, and 1% high and 13% for 53 coordination numbers. No formation energy or thermal conductivity was compared.", "properties": {"density": {"bar": "met", "least_change_taken_as_resolved": "12%"}, "Young's modulus": {"bar": "missed, with an error in a change of 21% (23% among films), against a bar of 11% and 64% for predicting no change", "least_change_taken_as_resolved": "26%"}, "refractive index": {"bar": "missed, with an error in a change of 4.1% among films, against a bar of 3.5% and 19% for predicting no change", "least_change_taken_as_resolved": "7%"}, "dielectric constant κ": {"bar": "missed, with an error in a change of 37% (45% among films), against a bar of 15% and 90% for predicting no change", "least_change_taken_as_resolved": "57%"}, "Tauc gap": {"bar": "missed, with an error in a change of 23%, against a bar of 9% and 39% for predicting no change", "least_change_taken_as_resolved": "26%"}, "mean bond length": {"bar": "missed, with an error in a change of 2.7% among films, against a bar of 2% and 22% for predicting no change", "least_change_taken_as_resolved": "4%"}, "mean coordination number": {"bar": "missed, with an error in a change of 13% (15% among films), against a bar of 10% and 69% for predicting no change", "least_change_taken_as_resolved": "17%"}}}, "atoms_in_the_cell": {"Hf": 29, "O": 68, "Ta": 4}, "density_g_per_cm3": 9.121, "youngs_modulus_gpa": 141.799, "mean_coordination": 6.273, "mean_bond_length_angstrom": 2.096, "formation_energy_ev_per_atom": -3.627, "static_dielectric_constant": 18.991, "refractive_index": 2.092, "tauc_gap_ev": 4.935, "bulk_modulus_gpa": 130.163, "shear_modulus_gpa": 53.776, "electronic_dielectric_constant": 4.239, "hse06_gap_between_levels_at_gamma_ev": 4.517, "failures": [], "structure_from_the_learned_potential": {"cubic_cell_side_angstrom": 10.853, "positions_angstrom": {"Hf": [[2.656, 8.564, 2.863], [8.117, 4.498, 2.373], [1.325, 7.991, 5.788], [6.455, 2.884, 8.2], [8.923, 5.795, 5.321], [2.87, 5.792, 0.382], [4.52, 1.415, 3.691], [8.493, 3.213, 10.56], [3.642, 2.236, 6.728], [8.483, 9.394, 6.259], [1.59, 2.386, 9.945], [7.833, 8.047, 2.8], [4.418, 7.625, 8.908], [7.438, 9.251, 10.639], [10.53, 9.623, 1.184], [9.286, 2.489, 5.837], [0.396, 6.097, 2.995], [1.688, 9.192, 9.402], [4.793, 3.308, 0.791], [5.149, 6.403, 2.904], [0.759, 5.003, 7.471], [6.687, 6.022, 10.265], [10.042, 6.677, 10.455], [4.611, 0.569, 9.375], [0.737, 2.781, 2.866], [6.209, 7.056, 6.315], [4.657, 9.56, 5.241], [6.212, 3.817, 5.107], [7.199, 0.778, 2.572]], "O": [[3.593, 10.476, 2.707], [3.8, 0.642, 5.457], [6.822, 7.125, 4.26], [2.216, 6.126, 6.515], [6.6, 4.229, 0.693], [7.464, 4.365, 9.156], [9.175, 10.529, 10.705], [4.41, 8.062, 6.807], [10.198, 1.651, 7.405], [4.141, 3.231, 4.696], [6.288, 10.673, 9.995], [10.295, 2.53, 10.002], [6.696, 6.737, 1.579], [8.911, 5.131, 0.433], [1.319, 8.599, 7.623], [6.342, 4.717, 3.292], [2.296, 6.689, 4.004], [2.141, 3.658, 6.246], [5.029, 3.695, 7.005], [10.814, 6.555, 5.138], [2.794, 1.668, 8.418], [10.0, 4.35, 6.432], [5.416, 1.634, 1.757], [8.762, 0.518, 5.281], [0.865, 10.672, 2.904], [5.276, 1.174, 7.611], [10.735, 9.521, 5.58], [2.58, 7.276, 9.754], [5.241, 2.554, 9.839], [3.562, 7.288, 1.613], [4.577, 8.212, 3.749], [8.915, 10.123, 8.064], [9.196, 8.15, 1.289], [6.513, 9.209, 6.165], [5.785, 8.073, 10.268], [9.235, 0.068, 2.481], [8.48, 3.897, 4.386], [8.396, 7.418, 6.486], [0.055, 8.495, 10.349], [4.093, 4.895, 1.964], [3.681, 9.621, 9.099], [0.713, 0.25, 9.483], [7.427, 2.628, 6.467], [10.701, 1.811, 4.368], [7.996, 1.772, 9.194], [2.728, 2.037, 2.8], [6.048, 6.562, 8.237], [8.212, 7.399, 9.899], [0.598, 8.138, 2.708], [10.574, 6.137, 8.68], [1.648, 4.414, 3.663], [0.85, 1.725, 1.109], [7.019, 9.678, 1.729], [8.803, 9.13, 4.169], [2.575, 9.197, 4.878], [6.473, 2.125, 3.991], [9.09, 6.264, 3.228], [1.482, 4.049, 8.938], [8.207, 2.49, 1.633], [2.782, 3.663, 0.236], [0.853, 6.039, 0.956], [4.707, 5.714, 5.021], [1.849, 9.626, 0.841], [4.623, 5.698, 10.169], [7.148, 5.247, 6.176], [3.225, 1.078, 0.034], [5.864, 10.653, 3.919], [10.313, 4.195, 2.466]], "Ta": [[9.715, 0.728, 8.994], [2.915, 4.997, 5.039], [2.348, 0.513, 1.583], [10.196, 10.674, 4.153]]}}, "structure_relaxed_by_dft": {"cubic_cell_side_angstrom": 10.836, "positions_angstrom": {"Hf": [[2.662, 8.552, 2.842], [8.097, 4.506, 2.366], [1.326, 7.983, 5.778], [6.441, 2.895, 8.178], [8.904, 5.779, 5.323], [2.86, 5.779, 0.375], [4.513, 1.424, 3.69], [8.471, 3.203, 10.552], [3.626, 2.229, 6.717], [8.457, 9.391, 6.246], [1.579, 2.366, 9.921], [7.825, 8.033, 2.798], [4.409, 7.61, 8.899], [7.433, 9.221, 10.616], [10.516, 9.601, 1.196], [9.272, 2.488, 5.821], [0.391, 6.083, 3.003], [1.69, 9.18, 9.394], [4.783, 3.303, 0.784], [5.142, 6.39, 2.898], [0.757, 5.001, 7.445], [6.676, 6.012, 10.245], [10.032, 6.669, 10.442], [4.613, 0.563, 9.347], [0.738, 2.776, 2.856], [6.19, 7.05, 6.299], [4.641, 9.556, 5.222], [6.199, 3.807, 5.105], [7.188, 0.765, 2.571]], "O": [[3.589, 10.47, 2.729], [3.783, 0.643, 5.442], [6.809, 7.107, 4.247], [2.223, 6.129, 6.51], [6.595, 4.215, 0.693], [7.451, 4.362, 9.144], [9.159, 10.51, 10.692], [4.395, 8.06, 6.795], [10.177, 1.639, 7.391], [4.127, 3.233, 4.695], [6.293, 10.649, 9.959], [10.273, 2.512, 9.998], [6.703, 6.708, 1.576], [8.908, 5.118, 0.431], [1.332, 8.597, 7.61], [6.326, 4.708, 3.292], [2.29, 6.68, 3.991], [2.128, 3.655, 6.242], [5.001, 3.703, 7.001], [10.806, 6.527, 5.146], [2.788, 1.651, 8.405], [9.962, 4.34, 6.445], [5.409, 1.63, 1.755], [8.74, 0.52, 5.272], [0.874, 10.663, 2.899], [5.27, 1.179, 7.582], [10.708, 9.493, 5.577], [2.568, 7.256, 9.742], [5.242, 2.543, 9.821], [3.562, 7.267, 1.603], [4.575, 8.196, 3.733], [8.885, 10.091, 8.062], [9.172, 8.131, 1.271], [6.492, 9.198, 6.138], [5.772, 8.052, 10.269], [9.234, 0.071, 2.469], [8.461, 3.891, 4.379], [8.379, 7.415, 6.449], [0.066, 8.484, 10.347], [4.084, 4.88, 1.961], [3.685, 9.595, 9.103], [0.714, 0.246, 9.481], [7.414, 2.625, 6.454], [10.697, 1.813, 4.37], [7.973, 1.77, 9.184], [2.729, 2.047, 2.796], [6.047, 6.566, 8.225], [8.202, 7.38, 9.873], [0.59, 8.13, 2.702], [10.58, 6.156, 8.659], [1.639, 4.403, 3.661], [0.863, 1.722, 1.1], [7.017, 9.663, 1.724], [8.792, 9.128, 4.154], [2.568, 9.184, 4.854], [6.462, 2.114, 3.995], [9.08, 6.263, 3.232], [1.449, 4.024, 8.91], [8.191, 2.485, 1.647], [2.776, 3.658, 0.218], [0.849, 6.03, 0.961], [4.699, 5.718, 5.017], [1.87, 9.599, 0.855], [4.618, 5.672, 10.148], [7.13, 5.239, 6.172], [3.237, 1.078, 0.022], [5.856, 10.634, 3.907], [10.294, 4.192, 2.472]], "Ta": [[9.682, 0.722, 8.988], [2.911, 4.993, 5.032], [2.359, 0.513, 1.574], [10.188, 10.659, 4.15]]}}, "run_times": ["melt and quench on the learned potential PET-MAD-S 1.6 (with VASP's single points, to correct its pressure), 6 runs (101 atoms): 5,211 to 10,209 s each on 4 vCPUs (AMD EPYC, Intel Xeon).", "r²SCAN+rVV10 relaxation in VASP, 6 runs (101 atoms): 393 to 1,089 s each on 16 vCPUs (AMD EPYC).", "r²SCAN response to a field in VASP, 4 runs (101 atoms): 1,624 to 1,939 s each on 16 vCPUs (AMD EPYC).", "r²SCAN+rVV10 force constants in VASP, 4 runs (101 atoms): 572 to 744 s each on 16 vCPUs (AMD EPYC).", "r²SCAN+rVV10 elastic constants in VASP, 6 runs (101 atoms): 815 to 1,511 s each on 16 vCPUs (AMD EPYC).", "HSE06 levels in VASP, 4 runs (101 atoms): 273 to 450 s each on 16 vCPUs (AMD EPYC).", "r²SCAN optical spectrum in VASP, 4 runs (101 atoms): 448 to 874 s each on 16 vCPUs (AMD EPYC, Intel Xeon)."]}